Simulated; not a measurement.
{"formula": "Ba(OH)Br", "space_group": "Pnma", "property": "point defect", "of": {"defect": "Br vacancy"}, "method": {"name": "r²SCAN supercell at one k-point, searched from several starting structures in PBEsol, corrected for its size, and set against HSE06's band edges", "program": "VASP 6.6.1, with our DFT code for the band edges and the permittivity, and pydefect 0.10.1 for the correction", "known_error": "Seven anion vacancies' levels were 0.6 eV from measured ones on average; formation energies were 0.5 eV off for Schottky and Frenkel pairs, nearly all in halides, and a like calculation of neutral oxygen vacancies was 0.8 eV off."}, "notes": ["Charges from +1 to −1 were calculated, in a supercell of 64 atoms whose images lie 11.6 Å apart. There, at one mean-value k-point, away from Γ, VASP relaxed six defect structures with PBEsol, and then, with r²SCAN, the best at each charge that the defect held. A relaxation stops, often at its first step in the second functional, once it is predicted to gain under 4 meV more in the first or 8 meV in the second, and that gain is counted. One that runs out of steps may have up to 50 meV left. The size correction (after Kumagai and Oba) uses a static permittivity of 7.3 to 12.3 by axis.", "The remaining notes are on the crystal's structure and ground state.", "The gap in r²SCAN is typically 20 to 30% too narrow, by our tests."], "caution": "Some of these results are doubtful; see the notes after them.", "structure": {"cell": {"a": 7.606, "b": 4.391, "c": 10.523}, "sites": [["Ba", "4c", 0.1966, 0.25, 0.0919], ["O", "4c", 0.3612, 0.25, 0.4624], ["H", "4c", 0.2645, 0.25, 0.4032], ["Br", "4c", 0.4654, 0.25, 0.8227]], "relaxed_in": "r²SCAN", "starting_structure": "a calculated one from the Materials Project"}, "values": {"host_band_gap_eV": 5.75, "stable_charges": [1, 0, -1], "transition_levels": [{"charges": "+1/0", "above_valence_band_eV": 4.52, "below_conduction_band_eV": 1.23}, {"charges": "0/-1", "above_valence_band_eV": 5.4, "below_conduction_band_eV": 0.35}], "formation_energy_with_fermi_level_at_valence_band_top_eV": {"+1": -2.69, "0": 1.83, "-1": 7.23}, "formation_energy_with_fermi_level_in_mid_gap_eV": 0.19, "growth_for_these_energies": {"favours_the_defect": "most", "chemical_potentials_from_elements_at_0_K_eV": {"Br": -2.53}, "in_equilibrium_with": ["H₂ gas at 1000 K and 1 bar", "solid Ba(OH)₂ from the Materials Project", "solid Ba₂OBr₂ from the Materials Project"]}, "opposite_growth": {"chemical_potentials_from_elements_at_0_K_eV": {"Br": -1.08}, "in_equilibrium_with": ["Br₂ gas at 1000 K and 1 bar"], "adds_to_formation_energy_eV": 1.45}, "unpaired_electrons": {"+1": 0, "0": 1, "-1": 0}, "capture_of_a_carrier": {"charge_before": 0, "captures": "hole", "zero_phonon_line_eV": 4.52, "relaxation_energy_eV": 0.94, "mean_phonon_energy_meV": 45, "huang_rhys_factor": null, "classical_barrier_to_nonradiative_capture_eV": 3.42, "emission_peak_if_radiative_eV": 3.58, "emission_width_at_300_K_eV": 0.58}}, "ground_state": {"method": "r²SCAN", "program": "our DFT code", "energy_above_hull_meV_per_atom": 0, "magnetic_order": "none"}, "notes_on_the_results": {"notes": ["Aligned by the mean electrostatic potential, HSE06's valence-band top lies 0.63 eV below r²SCAN's, and its conduction-band bottom 0.12 eV above r²SCAN's, whose gap is 5.00 eV with the supercell's settings. Unless it is said below, a deep level stays put while those edges move, so its depth changes by that edge's shift.", "At a charge of +1, its 2 nearest H (at first 2.93 Å away) move about 0.15 Å outwards, and its 5 nearest Ba (at first 3.50 Å away) move about 0.2 Å outwards. At a charge of 0, with one unpaired electron and 69% of the atoms' spin on five Ba and two O, its 2 nearest H (at first 2.93 Å away) move about 0.1 Å inwards, and its 5 nearest Ba (at first 3.50 Å away) move by under 0.05 Å on average. At a charge of −1, its 2 nearest H (at first 2.93 Å away) move about 0.2 Å inwards, and its 5 nearest Ba (at first 3.50 Å away) move about 0.1 Å inwards.", "At a charge of 0 the defect can capture a hole from the valence-band top, which frees 4.52 eV. The atoms then move, by 7.6 amu^½ Å in mass-weighted distance, and give 0.94 eV to phonons, so the emission peaks at 3.58 eV. Of that relaxation, 0.42 eV is the correction for the cell's size, mostly for the ions' polarisation beyond it. The motion and its forces are only those within the cell. By the forces that set off that motion, the phonons' mean energy is 45 meV, and so the Huang–Rhys factor is 21. That makes the band 0.49 eV wide at half its height in the cold, and 0.58 eV at 300 K. The two states' parabolas cross 3.4 eV up, which is the classical barrier to capture without light. Any error in HSE06's gap passes into these energies. Stiff modes rule the phonons' mean energy, and far softer ones the atoms' motion, so that Huang–Rhys factor can't be trusted. The hole is taken from its band's edge, though by this method it first traps itself in this crystal, by 1.10 eV, which would lower the zero-phonon line by as much. In our tests in GaN, this method's emission peaks were 0.15 to 0.9 eV too low.", "Br₂, H₂ and O₂ are taken as no richer than at 1000 K and 1 bar, and all else is at 0 K. With the Fermi level less than 2.69 eV above the valence-band top its energy is below zero, so it would form until it had pushed the Fermi level back.", "HSE06 often makes so wide a gap too narrow, by a few tenths of an eV or, in the widest, by over 2 eV, so levels may lie further from one edge or both than is given, and one just inside the true gap may be missed. The edges' error also passes into the formation energies of charged states, and of those with a shallow or localised carrier."]}, "run_times": {"this_property": ["Our DFT code, r²SCAN single point (16 atoms, 36 k-points): 8 s on 4 vCPUs (AMD EPYC).", "Our DFT code, HSE06 single point (16 atoms, 20 k-points): 41 s on 16 vCPUs (AMD EPYC).", "Our DFT code, r²SCAN single point with band energies (16 atoms, 72 k-points, bands at 4 k-points): 14 s on 4 vCPUs (AMD EPYC).", "Our DFT code, r²SCAN DFPT Γ-point phonons, permittivity and Born charges with their ground state (16 atoms, 36 k-points, further k-points of its own for the field's response): 35 s on 16 vCPUs (AMD EPYC).", "pydefect, finite-size charge corrections, 7 runs: 2 to 3 s each on 4 vCPUs, summing to 19 s.", "Its runs, timed or not, include those on the perfect crystal, and any on an element, but not those behind its hull of competing phases."]}}